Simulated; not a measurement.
{"formula": "CaCoOsO6", "space_group": "P312", "property": "Bader charges", "method": {"name": "r²SCAN+U (U = 2.3 eV on Co), with Bader's analysis of the density", "program": "our DFT code", "known_error": "In our tests on over 100 crystals, our DFT code's and VASP's mean charges of an element differed by 0.01 e in the median, and by about 0.3 e at most, in perchlorates, where our DFT code's match a calculation with all the electrons."}, "notes": ["A Bader charge is not an oxidation state: in a salt it's usually smaller, and in an alloy it also counts how the atoms share the space.", "Our own script averages the atoms' charges, and gives any maximum of the density on a bond between two like atoms of a non-metal or metalloid to those atoms.", "The values leave out spin–orbit coupling.", "The remaining notes are on the crystal's structure and ground state.", "The magnetic orders were compared without spin–orbit coupling, which is strong on Os, and can change which is lowest.", "r²SCAN+U can choose the wrong magnetic order, or give one to a crystal that really has none."], "caution": "The crystal's structure or ground state is in some doubt; see the notes after the results.", "values": {"mean_charges_e": {"Ca": 1.68, "Co": 1.56, "Os": 2.74, "O": -1.0}, "mean_basin_volumes_Å3": {"Ca": 12.4, "Co": 7.0, "Os": 9.6, "O": 13.2}}, "structure": {"cell": {"a": 5.011, "c": 4.973}, "sites": [["Ca", "1a", 0, 0, 0], ["Co", "1d", "1/3", "2/3", 0.5], ["Os", "1f", "2/3", "1/3", 0.5], ["O", "6l", -0.0002, 0.3776, 0.7084]], "relaxed_in": "r²SCAN+U (U = 2.3 eV on Co)", "starting_structure": "a calculated one from the Alexandria database"}, "ground_state": {"method": "r²SCAN+U", "program": "our DFT code", "energy_above_hull_meV_per_atom": 30, "magnetic_order": "antiferromagnetic"}, "notes_on_the_results": {"notes": ["The remaining notes are on the crystal's structure and ground state.", "The crystal has moments on Os, which has no U, and in our tests on such compounds the gap in r²SCAN+U was typically a third of HSE06's."]}, "run_times": {"this_property": ["Our DFT code, r²SCAN+U single point with Bader charges (18 atoms, 256 k-points, spin-polarised): 1.9 min on 16 vCPUs (Intel Xeon)."]}}